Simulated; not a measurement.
{"formula": "NbWNi14", "space_group": "P4/mmm", "property": "magnetic ground state among collinear orders", "method": {"name": "r²SCAN", "program": "dft", "known_error": "On metals of V to Ni other than oxides and halides in our tests, it told rightly whether a magnet has a net moment or is an antiferromagnet in 82 of 96, made strong magnets' net moments 14% too large on average, and gave moments to 13 of 22 that have no magnetic order. Its competing phases and elements may have used any of our builds. Put on one zero, their energies agreed within 0.13 meV per atom in nine of ten, but about one magnetic run in fifty ended in another state."}, "notes": ["The moments are spins alone, and a site's is that within a sphere whose radius is about 0.4 of its atom's shortest bond.", "A label such as Ni1 counts that element's sites, in the structure's order.", "The values with spin–orbit coupling rest on a further run, with no atom moved and the spins started along c. All the others leave it out.", "Moments that are too large can reverse the polarisation's sign, as they do in iron.", "In our tests r²SCAN made most magnetic metals' net moments too large, a few by over half. A weak moment can be several times too large, and even a large one may not be real."], "caution": "Some of these results are doubtful; see the notes after them.", "values": {"magnetic_order": "ferromagnetic", "kind_of_order_is_decided_in_this_method": true, "net_moment_μB_per_formula_unit": 3.86, "magnetisation_T": 0.25, "site_moments_μB": {"Nb": -0.07, "W": -0.06, "Ni1": 0.8, "Ni2": 0.92, "Ni3": [0.64, 0.59], "Ni5": 0.18}, "spin_polarisation_at_fermi_level_percent": -81, "with_spin_orbit": {"sizes_of_spin_moments_μB": {"Ni": {"from": 0.01, "to": 0.82}}, "net_spin_moment_μB_per_formula_unit": 3.88}, "without_it_on_the_same_k_points": {"sizes_of_spin_moments_μB": {"Ni": {"from": 0.01, "to": 0.82}}, "net_spin_moment_μB_per_formula_unit": 3.91}, "list_of_orders": [{"order": "parallel spins", "energy_meV_per_magnetic_atom": -3.9}, {"order": "spins opposed in none of the Ni1–Ni2 pairs at 3.58 Å and all of the Ni1–Ni1 pairs at 6.98 Å", "energy_meV_per_magnetic_atom": 5.0}, {"order": "spins opposed in half of the Ni1–Ni2 pairs at 3.58 Å and all of the Ni1–Ni1 pairs at 6.98 Å (0.9 μB on only half of the Ni)", "energy_meV_per_magnetic_atom": 12.7}]}, "structure": {"cell": {"a": 5.06, "c": 6.979}, "sites": [["Nb", "1a", 0, 0, 0], ["W", "1c", 0.5, 0.5, 0], ["Ni", "1b", 0, 0, 0.5], ["Ni", "1d", 0.5, 0.5, 0.5], ["Ni", "2e", 0, 0.5, 0.5], ["Ni", "2f", 0, 0.5, 0], ["Ni", "8r", 0.2522, 0.2522, 0.2556]], "relaxed_in": "r²SCAN", "starting_structure": "a calculated one from the Alexandria database"}, "ground_state": {"method": "r²SCAN", "program": "dft", "energy_above_hull_meV_per_atom": 37}, "notes_on_the_results": {"notes": ["By their coarse meshes of k-points, the list's energies can be several meV off.", "The polarisation is averaged over about 0.1 eV, and is negative since it favours the minority spin.", "This is the lowest state found from 13 collinear starts. The list's distances and energies, per magnetic atom, are from rougher runs with fewer k-points, on the structure relaxed from parallel spins. With the full k-points, and relaxed only where that promised a gain, the best other state lies 8.1 meV per magnetic atom higher. The list leaves out further states, from +14.3 up. The atoms that count as magnetic here are 2/7 of the Ni."]}}